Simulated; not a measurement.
{"formula": "Mn3FeCr8O16", "space_group": "Cm", "property": "Bader charges", "method": {"name": "r²SCAN+U (U = 1.7 eV on Mn, 2.5 eV on Fe and 1 eV on Cr), with Bader's analysis of the density", "program": "our DFT code", "known_error": "In our tests on over 100 crystals, our DFT code's and VASP's mean charges of an element differed by 0.01 e in the median, and by about 0.3 e at most, in perchlorates, where our DFT code's match a calculation with all the electrons."}, "notes": ["A Bader charge is not an oxidation state: in a salt it's usually smaller, and in an alloy it also counts how the atoms share the space.", "Our own script averages the atoms' charges, and gives any maximum of the density on a bond between two like atoms of a non-metal or metalloid to those atoms.", "The remaining notes are on the crystal's structure and ground state.", "In our tests on oxides, the gap in r²SCAN with a U missed measured ones by 0.5 eV on average, and was about as often too wide as too narrow.", "r²SCAN+U can choose the wrong magnetic order, or give one to a crystal that really has none.", "With a U, an order of the d orbitals can distort a crystal far more than it really does."], "values": {"mean_charges_e": {"Mn": 1.5, "Fe": 1.44, "Cr": 1.85, "O": -1.3}, "mean_basin_volumes_Å3": {"Mn": 11.8, "Fe": 11.6, "Cr": 7.7, "O": 12.0}}, "structure": {"cell": {"a": 10.354, "b": 5.954, "c": 10.354, "beta": 109.79}, "sites": [["Mn", "2a", 0, 0, 0], ["Mn", "2a", 0.1251, 0, 0.3753], ["Mn", "2a", 0.5012, 0, 0.4999], ["Fe", "2a", 0.6261, 0, 0.8747], ["Cr", "2a", 0.0641, 0, 0.6878], ["Cr", "2a", 0.313, 0, 0.9376], ["Cr", "2a", 0.5621, 0, 0.1872], ["Cr", "2a", 0.8131, 0, 0.4374], ["Cr", "4b", 0.3117, 0.2502, 0.1865], ["Cr", "4b", 0.3146, 0.2502, 0.6883], ["O", "2a", 0.1959, 0, 0.5845], ["O", "2a", 0.2084, 0, 0.0682], ["O", "2a", 0.4195, 0, 0.808], ["O", "2a", 0.4307, 0, 0.291], ["O", "2a", 0.6922, 0, 0.0812], ["O", "2a", 0.7101, 0, 0.5694], ["O", "2a", 0.9161, 0, 0.3052], ["O", "2a", 0.9328, 0, 0.7916], ["O", "4b", 0.1947, 0.2777, 0.3049], ["O", "4b", 0.1959, 0.2253, 0.8056], ["O", "4b", 0.43, 0.2226, 0.0698], ["O", "4b", 0.4314, 0.2777, 0.5699]], "relaxed_in": "r²SCAN+U (U = 1.7 eV on Mn, 2.5 eV on Fe and 1 eV on Cr)", "starting_structure": "a guess, made by putting other elements into another crystal's structure, and relaxing or resizing it with learned potentials"}, "ground_state": {"method": "r²SCAN+U", "program": "our DFT code", "energy_above_hull_meV_per_atom": 0, "magnetic_order": "ferrimagnetic"}, "notes_on_the_results": {"notes": ["The remaining notes are on the crystal's structure and ground state.", "The crystal's structure is within 0.1 Å of space group R3m.", "The crystal's relaxation began in space group R3m with 28 atoms in the primitive cell, and didn't keep that symmetry."]}, "run_times": {"this_property": ["Our DFT code, r²SCAN+U single point with Bader charges (28 atoms, 160 k-points, spin-polarised): 2.8 min on 16 vCPUs (AMD EPYC)."]}}